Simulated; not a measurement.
{"formula": "Ba2MgH6", "space_group": "P-3m1", "property": "phonon spectrum", "method": {"name": "harmonic phonons by finite displacements in r²SCAN", "program": "The DFT code for the forces and phonopy 4.13 for the interpolation, with our own scripts for the force constants and sums", "known_error": "In our tests of r²SCAN on insulators without moments, the highest optical frequency at Γ, without any longitudinal shift, was typically 1.3% from the measured one (91 crystals) and the entropy at 298 K 1.2% (62), with nine in ten within about 6 and 4%, but one soft polar mode was 30% too low."}, "notes": ["The force constants are from frozen waves at 6 distinct wavevectors, on a superlattice that is at least 11 Å across.", "The LO–TO splitting is from Born charges and ε∞ found by perturbation theory with r²SCAN.", "The sums over the modes are given whether or not the crystal survives to each temperature, and leave out anharmonicity and thermal expansion.", "An instability between the calculated wavevectors could be missed, as could a weak one to a uniform strain.", "The Debye temperature is that of a Debye spectrum with the same mean frequency, and can lie far from the usual one, which rests on the sound waves.", "The dispersion's lines are in the reciprocal axes of the conventional cell, and run from Γ up to the wave that doubles the primitive cell. A point with * is interpolated, which is least sure for the lowest branches, and can make a real mode imaginary. At ζ = 0 the longitudinal modes have their shift for that direction.", "The remaining notes are on the crystal's structure and ground state.", "The gap in r²SCAN is typically 20 to 30% too narrow, by our tests."], "structure": {"cell": {"a": 5.694, "c": 4.519}, "sites": [["Ba", "2d", "1/3", "2/3", 0.2672], ["Mg", "1a", 0, 0, 0], ["H", "6i", 0.171, 0.829, 0.7751]], "relaxed_in": "r²SCAN", "starting_structure": "a calculated one from the Materials Project"}, "values": {"has_imaginary_modes": false, "highest_frequency_cm-1": 1245, "optical_frequencies_at_gamma_cm-1": [97, 102, 102, 169, 240, 240, 419, 585, 585, 592, 592, 621, 673, 740, 740, 792, 792, 863, 937, 937, 1077, 1077, 1081, 1231], "frequencies_at_zone_boundary_cm-1": {"L": [66, 76, 78, 96, 114, 125, 188, 243, 258, 555, 559, 580, 633, 639, 688, 760, 767, 777, 808, 870, 887, 967, 1001, 1071, 1074, 1132, 1217], "M": [71, 73, 75, 83, 91, 112, 175, 240, 253, 529, 589, 601, 615, 645, 720, 721, 734, 794, 871, 879, 894, 943, 990, 1052, 1074, 1150, 1223], "A": [79, 79, 88, 88, 102, 117, 190, 242, 242, 441, 563, 563, 581, 581, 651, 688, 688, 825, 825, 842, 941, 954, 954, 1088, 1088, 1088, 1245]}, "dispersion_cm-1": {"(ζ, 0, 0)": {"ζ = 0": [0, 0, 0, 97, 102, 102, 169, 241, 262, 419, 585, 592, 592, 621, 673, 732, 740, 792, 792, 863, 915, 937, 937, 1077, 1081, 1144, 1231], "ζ = 1/4*": [46, 47, 73, 92, 96, 98, 172, 240, 258, 476, 587, 593, 600, 639, 703, 732, 732, 790, 828, 868, 910, 940, 958, 1072, 1076, 1147, 1227], "ζ = 1/2": [71, 73, 75, 83, 91, 112, 175, 240, 253, 529, 589, 601, 615, 645, 720, 721, 734, 794, 871, 879, 894, 943, 990, 1052, 1074, 1150, 1223]}, "(ζ, ζ, 0)": {"ζ = 0": [0, 0, 0, 97, 102, 102, 169, 241, 262, 419, 585, 592, 592, 621, 673, 732, 740, 792, 792, 863, 915, 937, 937, 1077, 1081, 1144, 1231], "ζ = 1/3*": [58, 77, 77, 90, 90, 119, 175, 248, 248, 550, 595, 595, 652, 684, 684, 725, 725, 801, 873, 873, 877, 980, 994, 994, 1124, 1124, 1222], "ζ = 1/2": [71, 73, 75, 83, 91, 112, 175, 240, 253, 529, 589, 601, 615, 645, 720, 721, 734, 794, 871, 879, 894, 943, 990, 1052, 1074, 1150, 1223]}, "(0, 0, ζ)": {"ζ = 0": [0, 0, 0, 97, 102, 102, 183, 241, 241, 419, 585, 585, 592, 592, 673, 740, 740, 792, 792, 863, 912, 937, 937, 1077, 1077, 1155, 1231], "ζ = 1/4": [50, 50, 73, 98, 98, 106, 186, 241, 241, 429, 548, 548, 615, 615, 663, 705, 705, 812, 812, 846, 931, 946, 946, 1083, 1083, 1121, 1240], "ζ = 1/2": [79, 79, 88, 88, 102, 117, 190, 242, 242, 441, 563, 563, 581, 581, 651, 688, 688, 825, 825, 842, 941, 954, 954, 1088, 1088, 1088, 1245]}}, "density_of_states": {"bin_width_cm-1": 100, "percent_of_modes": [17, 9, 7, 0, 1, 10, 10, 11, 11, 8, 7, 5, 4]}, "mean_frequency_cm-1": 597, "mean_frequency_by_element_cm-1": {"Ba": 91, "Mg": 252, "H": 823}, "debye_temperature_of_the_mean_frequency_K": 1145, "widest_gap_cm-1": 157, "branch_groups": [{"branches": 6, "range_cm-1": [0, 125], "kinetic_energy_percent": {"Ba": 97}}, {"branches": 1, "range_cm-1": [169, 190], "kinetic_energy_percent": {"Mg": 88}}, {"branches": 2, "range_cm-1": [240, 262], "kinetic_energy_percent": {"Mg": 88}}, {"branches": 17, "range_cm-1": [419, 1155], "kinetic_energy_percent": {"H": 99}}, {"branches": 1, "range_cm-1": [1212, 1245], "kinetic_energy_percent": {"H": 100}}], "zero_point_energy_meV_per_atom": 111.0, "vibrational_free_energy_meV_per_atom": {"50 K": 111, "100 K": 109, "200 K": 100, "298 K": 87, "600 K": 19, "1000 K": -119}, "vibrational_entropy_J_per_K_mol_atoms": {"50 K": 2.0, "100 K": 5.4, "200 K": 10.8, "298 K": 15.4, "600 K": 27.3, "1000 K": 38.5}, "isochoric_heat_capacity_J_per_K_mol_atoms": {"50 K": 3.6, "100 K": 6.2, "200 K": 9.8, "298 K": 13.5, "600 K": 20.3, "1000 K": 23.0}, "isochoric_specific_heat_at_298_K_J_per_g_K": 0.398, "mean_on_site_force_constant_N_per_m": {"Ba": 82, "Mg": 121, "H": 43}, "rms_displacement_along_one_axis_at_298_K_Å": {"Ba": 0.095, "Mg": 0.099, "H": 0.164}, "rms_displacement_along_one_axis_at_0_K_Å": {"Ba": 0.039, "Mg": 0.058, "H": 0.149}, "rms_displacement_by_axis_at_298_K_Å": {"Ba": {"c": 0.092, "perpendicular to c": 0.096}, "Mg": {"c": 0.117, "perpendicular to c": 0.089}, "H": {"c": 0.162, "perpendicular to c": 0.165}}}, "ground_state": {"method": "r²SCAN", "program": "dft", "energy_above_hull_meV_per_atom": 0, "magnetic_order": "none"}, "notes_on_the_results": {"notes": ["The optical frequencies at Γ are without the shift of the longitudinal modes, which takes none above the highest.", "The zone's boundary is listed only where a wave doubles the cell. The softest mode there has 93% of its kinetic energy on Ba. Ba moves furthest."]}, "run_times": {"this_property": ["r²SCAN single point, 9 runs (9 atoms, 144 k-points): 8 to 18 s each on 4 vCPUs (AMD EPYC), summing to 2.0 min.", "r²SCAN single point, 34 runs: from 7 s (18 atoms, 72 k-points) to 49 s (36 atoms, 36 k-points) on 16 vCPUs, summing to 6.6 min.", "r²SCAN DFPT permittivity and Born charges with their ground state (9 atoms, 80 k-points, further k-points of its own for the field's response): 9 s on 4 vCPUs (AMD EPYC).", "phonopy, phonon spectrum and thermal properties from given force constants (9 atoms): 3 s on 4 vCPUs (Intel Xeon).", "phonopy, phonon density of states from given force constants (9 atoms): 2 s on 4 vCPUs (Intel Xeon).", "phonopy, phonon dispersion from given force constants (9 atoms): 1 s on 4 vCPUs (Intel Xeon).", "Together these used 1.9 vCPU-hours."]}}